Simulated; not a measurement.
{"material": "amorphous Al₆₇Hf₁₇La₁₆ oxynitride with 42% N", "nominal_atomic_percent": {"Al": 29.01, "Hf": 7.36, "La": 6.93, "N": 23.82, "O": 32.89}, "how_its_cells_were_made": "The learned potential PET-MAD-S 1.6 cooled 6 melts of about 99 atoms (starting temperature 3500 to 3800 K) at 77 to 83 K/ps, with its pressure corrected to DFT's, to 45% of their starting temperature, and then to 300 K in a few ps. VASP, in r²SCAN+rVV10 without spin, then relaxed each glass's atoms and volume at 0 K. Springs kept the hot anions from pairing. So fast a quench leaves more disorder than a real glass has, and the composition may really crystallise or unmix.", "cells": 6, "density": {"method": "The volume that VASP's r²SCAN+rVV10 gave after the learned potential's quench.", "known_error": "It was 4% from the measured density (root mean square) in 45 oxide glasses and dense films.", "g_per_cm3": 5.13}, "thermal_conductivity": {"method": "Calculated by the harmonic theory of Allen and Feldman, in r²SCAN+rVV10 without spin, by our plane-wave PAW DFT code. That relaxed each cell's atoms again at its volume, to 0.003 eV/Å, and found its force constants by perturbation theory, at 500 eV and Γ. They were interpolated to 4×4×4 wavevectors, with the long-ranged forces of the Born charges. A mode's diffusivity sums its couplings to the others by the heat flux, and we gave that sum's delta function a Gaussian's standard deviation of 1.3 to 1.4 meV, which is four spacings of the lower half of the modes. The modes have Bose–Einstein statistics, and the structure is frozen at every temperature. Anharmonicity, the long free paths of sound waves, any electrons' heat and a film's interfaces are left out.", "known_error": "It usually reads low, and it failed its check on films. For about 55 bulk oxide glasses at room temperature, it gave a median 0.8 of the measured value, and 0.65 to 1.1 for eight in ten. About a quarter of those were measured as diffusivities, which we multiplied by our own heat capacities. For 19 oxide and nitride films the median was 0.8 too, but that range was 0.5 to 1.6, and it predicted the changes between one laboratory's films no better than assuming none. In–Zn and In–Ga–Zn oxides read 0.45 to 0.75, and no oxide of Hf or Zr could be checked. Other temperatures are nearly unchecked, and the cold values can be much lower still, as Si₃N₄'s was at 100 K.", "numerical_tests": "In tests on three to fourteen oxide cells each, other k-points, a higher cutoff or HSE06 moved the value at 300 K by under 2%. Twice the atoms moved Al₂O₃'s by 2%, and SiO₂'s by −1 ± 8%. VASP's force constants, with our own sum, agreed within 3% in two cells.", "at_300_k_w_per_m_k": 0.844, "its_standard_error_over_the_cells": 0.01, "by_cell_at_300_k_w_per_m_k": {"1": 0.857, "2": 0.837, "3": 0.791, "4": 0.899, "5": 0.834, "6": 0.847}, "thermal_diffusivity_at_300_k_mm2_per_s": 0.374, "by_temperature_w_per_m_k": {"100 K": 0.346, "150 K": 0.523, "200 K": 0.662, "250 K": 0.767, "300 K": 0.844, "400 K": 0.944, "500 K": 1.0, "600 K": 1.04}}, "minimum_thermal_conductivity": {"method": "Cahill and Pohl's formula, for comparison, with the speeds of sound from Voigt's averages of VASP's r²SCAN+rVV10 elastic constants. For those a learned potential proposed how the ions follow a strain.", "known_error": "For about 75 oxides and nitrides, the value at 300 K was a median 1.0 times the measured one, and 0.7 to 1.6 for eight in ten. Such cells' Young's moduli average about a fifth under the measured ones, so the speeds are probably a tenth low.", "longitudinal_and_transverse_speeds_km_per_s": [6.18, 3.28], "at_300_k_w_per_m_k": 1.1, "at_high_temperature_w_per_m_k": 1.3}, "thermodynamics": {"method": "Our harmonic sums over the same r²SCAN+rVV10 modes of our DFT code, at constant volume.", "known_error": "They weren't checked against measurements. They leave out anharmonicity, expansion, the glass transition and the configurational entropy.", "heat_capacity_j_per_g_k": {"100 K": 0.157, "150 K": 0.249, "200 K": 0.327, "250 K": 0.39, "300 K": 0.439, "400 K": 0.506, "500 K": 0.546, "600 K": 0.57}, "vibrational_entropy_at_300_k_j_per_k_and_mole_of_atoms": 16.5, "zero_point_energy_mev_per_atom": 81.1}, "vibrations": {"method": "Our sums over the same harmonic r²SCAN+rVV10 modes and Allen–Feldman diffusivities of our DFT code, with the cells pooled. A participation ratio is 1 where all atoms share a mode's energy equally.", "known_error": "They weren't checked against measurements. In four cells of various glasses, VASP's wavenumbers agreed within about 5 cm⁻¹ (root mean square). So small a cell describes the lowest band poorly, and overstates a localised mode's participation ratio.", "columns": ["per cent of the modes", "their mean diffusivity in mm²/s", "per cent of the conductivity at 300 K", "their mean participation ratio at Γ", "per cent of the infrared intensity at Γ, by the Born charges of every cell"], "by_wavenumber_per_cm": {"0 to 100": [7.1, 0.541, 14.7, 0.12, 1.1], "100 to 200": [13.7, 0.363, 18.4, 0.27, 4.7], "200 to 300": [14.0, 0.429, 20.6, 0.43, 6.9], "300 to 400": [13.6, 0.418, 17.5, 0.42, 9.6], "400 to 500": [11.9, 0.356, 11.4, 0.39, 13.4], "500 to 600": [11.2, 0.296, 7.5, 0.33, 17.0], "600 to 700": [10.3, 0.247, 4.6, 0.28, 21.9], "700 to 800": [9.7, 0.234, 3.3, 0.23, 15.8], "800 to 900": [6.8, 0.221, 1.7, 0.16, 7.9], "900 to 1000": [1.6, 0.135, 0.2, 0.06, 1.5], "1000 to 1100": [0.1, 0.031, 0.0, 0.02, 0.2]}}, "dielectric_response": {"method": "Perturbation theory in r²SCAN+rVV10 by our DFT code, on a shifted 2×2×2 mesh, with the ions' part from the harmonic modes at Γ. One soft mode can dominate that part in a cell, so these are medians over every cell.", "known_error": "These weren't themselves checked against measurements. In 356 oxide cells both constants were a median 2% above those of a method in VASP, whose static constant erred by about 25% against measured oxides. That one was 1.6 to 1.8 times too high for five of nine films with much La or Zr, and only 0.4 to 0.6 of the four highest measured constants, those of Nb₂O₅, SrTa₂O₆, LaLuO₃ and a bismuth borate.", "electronic_dielectric_constant": 4.2, "static_dielectric_constant": 15.8, "mean_born_charges_e": {"Al": 2.66, "Hf": 4.38, "La": 4.13, "N": -2.65, "O": -2.27}}, "run_times": ["r²SCAN+rVV10 relaxation, perturbation theory with a field and Allen–Feldman sums in our DFT code, 6 runs (97 to 104 atoms): 425 to 548 s each on 16 vCPUs (AMD EPYC)."]}